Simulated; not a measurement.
{"formula": "La4MnOS6", "space_group": "P6_3mc", "property": "dielectric response", "method": {"name": "r²SCAN finite displacements for the vibrations and the Born charges, by forces and Berry phases, and HSE06 perturbation theory for the electronic permittivity, at 0 K, in its magnetic order", "program": "dft", "known_error": "In our tests of this method on magnetic insulators in which HSE06 gave a value, most of them with a U, the electronic permittivity was typically 5% from the measured one (12 crystals, whose mean errors reached 10%), and the static one typically 7% (15, many measured at room temperature, whose mean errors reached 21%)."}, "notes": ["The indices and the reflectance, at normal incidence, hold well below the gap and above the vibrations, and the polarisability is by Clausius and Mossotti's relation. A single permittivity is a mean over directions, and the single index and the reflectance follow from the mean electronic permittivity. The principal indices are listed lowest first, and the birefringence is their spread.", "Tensors have x along a and y in the plane of a and b, and a Born tensor is that of the atom at its site's listed position, with a row for each direction of the field. An element's sites are numbered in the structure's order.", "The listed frequencies are harmonic, at Γ and transverse, with each degenerate set given once. Stability away from Γ wasn't calculated.", "The static permittivity is for a cell that keeps its shape, so it leaves out any part from a piezoelectric strain.", "The remaining notes are on the crystal's structure and ground state.", "r²SCAN can choose the wrong magnetic order, or give one to a crystal that really has none."], "caution": "Some of these results are doubtful; see the notes after them.", "values": {"static_permittivity": 21.9, "electronic_permittivity": 6.31, "ionic_permittivity": 15.6, "refractive_index": 2.51, "principal_refractive_indices": [2.504, 2.504, 2.527], "birefringence": 0.023, "reflectance_below_the_gap": 0.185, "electronic_polarisability_Å3_per_formula_unit": 41.0, "static_permittivity_tensor": [[21.7, 0, 0], [0, 21.7, 0], [0, 0, 22.3]], "electronic_permittivity_tensor": [[6.27, 0, 0], [0, 6.27, 0], [0, 0, 6.38]], "born_charges_e": [{"site": "La1", "mean": 4.41, "tensor": [[4.2, 0, 0], [0, 4.2, 0], [0, 0, 4.83]]}, {"site": "La2", "mean": 4.27, "tensor": [[4.58, -0.31, 0.2], [-0.31, 4.22, -0.11], [-0.09, 0.05, 4.01]]}, {"site": "Mn", "mean": 2.3, "tensor": [[1.95, 0, 0], [0, 1.95, 0], [0, 0, 3.0]]}, {"site": "O", "mean": -3.39, "tensor": [[-3.32, 0, 0], [0, -3.32, 0], [0, 0, -3.54]]}, {"site": "S1", "mean": -2.63, "tensor": [[-2.6, -0.01, -0.32], [-0.01, -2.61, 0.19], [-0.09, 0.05, -2.67]]}, {"site": "S2", "mean": -2.75, "tensor": [[-2.74, 0, -0.01], [0, -2.73, 0.01], [-0.14, 0.08, -2.78]]}], "infrared_active_frequencies_cm-1": [68, 79, 91, 94, 146, 147, 147, 162, 184, 187, 198, 200, 231, 237, 248, 273, 277, 357, 374], "permittivity_that_each_adds": [1.45, 0.2, 0.0, 0.0, 1.41, 1.77, 0.02, 3.76, 4.73, 0.87, 0.0, 0.12, 0.05, 0.05, 0.15, 0.0, 0.38, 0.28, 0.35], "other_optical_frequencies_cm-1": [31, 57, 72, 72, 75, 85, 104, 124, 131, 162, 169, 176, 179, 181, 187, 196, 219, 219, 225, 244, 245, 256, 268, 270, 280, 363, 377], "highest_polar_longitudinal_frequency_cm-1": 405}, "structure": {"cell": {"a": 9.517, "c": 6.855}, "sites": [["La", "2b", "1/3", "2/3", 0], ["La", "6c", 0.1975, 0.8025, 0.4672], ["Mn", "2a", 0, 0, 0.2804], ["O", "2b", "1/3", "2/3", 0.3459], ["S", "6c", 0.1231, 0.8769, 0.0679], ["S", "6c", 0.4693, 0.5307, 0.7453]], "relaxed_in": "r²SCAN", "starting_structure": "a measured one from the Crystallography Open Database"}, "ground_state": {"method": "r²SCAN", "program": "dft", "energy_above_hull_meV_per_atom": 15, "magnetic_order": "antiferromagnetic"}, "notes_on_the_results": {"notes": ["Perturbation theory here doesn't take r²SCAN with spin, so the electronic permittivity is HSE06's, on the same structure. The field's k-mesh was a little too coarse. So HSE06's response is corrected by half of the change that PBEsol+U shows from that mesh to a converged one, since HSE06's electronic permittivity changed by about that share in our tests. Uncorrected, the mean electronic permittivity is 6.22.", "Of the 15.6 that the ions add to the mean permittivity, 4.73 comes from the vibration at 184 cm⁻¹ (kinetic energy 81% S and 13% La), 3.76 from that at 162 cm⁻¹ (76% S and 18% La) and 1.77 from that at 147 cm⁻¹ (51% La and 40% S). The lowest vibration that adds 0.1 or more is at 68 cm⁻¹ (82% La and 17% S), and adds 1.45. The polar vibrations' mean frequency, weighted by what each adds and taken over inverse squares, is 138 cm⁻¹.", "The lowest optical vibration's kinetic energy is 85% La and 15% S, and the highest one's 85% O and 12% S.", "For comparison, the crystal was relaxed again and calculated wholly in PBEsol, with a U of 3.9 eV on Mn. Its volume there is 4.0% smaller. That gives a mean electronic permittivity of 7.72 and a static one of 22.3, with the lowest vibration at 29 cm⁻¹. That relaxation, and any run in PBEsol with phonons or Berry phases, count in this record's times, but not in its values.", "The remaining notes are on the crystal's structure and ground state.", "Without a U, the gap in r²SCAN of a compound with moments on an open d shell can be several times too narrow."]}, "run_times": {"this_property": ["r²SCAN finite-difference Γ-point phonons with their ground state (24 atoms, 36 k-points, spin-polarised): 14 min on 16 vCPUs (AMD EPYC).", "r²SCAN single point with Berry-phase polarisation, 19 runs (24 atoms, 45 k-points, spin-polarised): 98 s to 3.1 min each on 16 vCPUs (AMD EPYC), summing to 44 min.", "HSE06 single point (24 atoms, 12 k-points, spin-polarised): 84 s on 16 vCPUs (AMD EPYC).", "HSE06 DFPT permittivity and Born charges with their ground state (24 atoms, 12 k-points, spin-polarised): 20 min on 32 vCPUs (AMD EPYC).", "PBEsol+U single point (24 atoms, 36 k-points, spin-polarised): 37 s on 4 vCPUs (AMD EPYC).", "PBEsol+U single point, 2 runs (24 atoms, 96 k-points, spin-polarised): 24 to 27 s each on 16 vCPUs (AMD EPYC).", "PBEsol+U single point with band energies, 5 runs (24 atoms, 96 k-points, spin-polarised): from 37 s (bands at 15 k-points) to 74 s (bands at 51 k-points) on 16 vCPUs (AMD EPYC), summing to 4.7 min.", "PBEsol+U DFPT permittivity and Born charges with their ground state (24 atoms, 12 k-points, spin-polarised): 1.7 min on 16 vCPUs (AMD EPYC).", "PBEsol+U DFPT permittivity and Born charges with their ground state (24 atoms, 36 k-points, 6×6×6 k-mesh for the field's response in a reduced basis, spin-polarised): 4.6 min on 32 vCPUs (AMD EPYC).", "PBEsol+U relaxation (24 atoms, 36 k-points, spin-polarised, 7 steps): 31 s on 16 vCPUs (AMD EPYC).", "PBEsol+U DFPT Γ-point phonons, permittivity and Born charges with their ground state (24 atoms, 36 k-points, 6×6×6 k-mesh for the field's response in a reduced basis, spin-polarised): 24 min on 32 vCPUs (AMD EPYC).", "Together these used 44 vCPU-hours."]}}